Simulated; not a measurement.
{"formula": "RbPrSe2", "space_group": "R-3m", "property": "dielectric response", "method": {"name": "r²SCAN perturbation theory for the field, and r²SCAN+rVV10 finite displacements for the vibrations, at 0 K", "program": "our DFT code", "known_error": "In our tests against measurements, in r²SCAN, electronic permittivities of main-group and closed-shell compounds were typically 4% too high (65 crystals), and static ones under 20 were 4% off (85, mostly measured at room temperature), but no tested crystal had 4f in the core without being an oxide."}, "notes": ["The indices and the reflectance, at normal incidence, hold well below the gap and above the vibrations, and the polarisability is by Clausius and Mossotti's relation. A single permittivity is a mean over directions, and the single index and the reflectance follow from the mean electronic permittivity. The principal indices are listed lowest first, and the birefringence is their spread.", "Tensors have x along a and y in the plane of a and b, and a Born tensor is that of the atom at its site's listed position, with a row for each direction of the field.", "The listed frequencies are harmonic, at Γ and transverse, with each degenerate set given once. Stability away from Γ wasn't calculated.", "The remaining notes are on the crystal's structure and ground state.", "Pr is calculated as trivalent, with its 4f electrons held in the core, so their moment and levels are left out. Its PAW file is pslibrary's, regenerated with an added f projector that was set by agreement with VASP.", "The gap in r²SCAN+rVV10 is usually too narrow, but the 4f levels that are left out, above all Pr's and Tb's, can really lie inside a wide gap, and make the real one narrower still."], "values": {"static_permittivity": 12.2, "electronic_permittivity": 5.04, "ionic_permittivity": 7.18, "refractive_index": 2.24, "principal_refractive_indices": [2.037, 2.341, 2.341], "birefringence": 0.303, "reflectance_below_the_gap": 0.147, "electronic_polarisability_Å3_per_formula_unit": 17.9, "static_permittivity_tensor": [[14.6, 0, 0], [0, 14.6, 0], [0, 0, 7.41]], "electronic_permittivity_tensor": [[5.48, 0, 0], [0, 5.48, 0], [0, 0, 4.15]], "born_charges_e": [{"site": "Rb", "mean": 1.27, "tensor": [[1.01, 0, 0], [0, 1.01, 0], [0, 0, 1.79]]}, {"site": "Pr", "mean": 3.67, "tensor": [[4.55, 0, 0], [0, 4.55, 0], [0, 0, 1.93]]}, {"site": "Se", "mean": -2.47, "tensor": [[-2.78, 0, 0], [0, -2.78, 0], [0, 0, -1.86]]}], "infrared_active_frequencies_cm-1": [72, 109, 121, 171], "permittivity_that_each_adds": [0.0, 0.74, 6.09, 0.35], "other_optical_frequencies_cm-1": [126, 156], "highest_polar_longitudinal_frequency_cm-1": 198}, "structure": {"cell": {"a": 4.37, "c": 23.75}, "sites": [["Rb", "3a", 0, 0, 0], ["Pr", "3b", 0, 0, 0.5], ["Se", "6c", 0, 0, 0.2351]], "relaxed_in": "r²SCAN+rVV10", "starting_structure": "a measured one from the Crystallography Open Database"}, "ground_state": {"method": "r²SCAN+rVV10", "program": "our DFT code", "energy_above_hull_meV_per_atom": 0, "magnetic_order_without_4f_moments": "none"}, "notes_on_the_results": {"notes": ["Of the 7.18 that the ions add to the mean permittivity, 6.09 comes from the vibration at 121 cm⁻¹ (kinetic energy 56% Se and 41% Pr) and 0.74 from that at 109 cm⁻¹ (76% Rb and 19% Se). The polar vibrations' mean frequency, weighted by what each adds and taken over inverse squares, is 121 cm⁻¹.", "The lowest optical vibration's kinetic energy is 74% Rb and 23% Pr, and the highest one's 59% Pr and 40% Se.", "The structure's symmetry forbids piezoelectricity."]}, "run_times": {"this_property": ["Our DFT code, r²SCAN+rVV10 finite-difference Γ-point phonons with their ground state (4 atoms, 108 k-points): 77 s on 16 vCPUs (AMD EPYC).", "Our DFT code, r²SCAN DFPT permittivity and Born charges with their ground state (4 atoms, 108 k-points, 256-point k-mesh for the field's response in a reduced basis, 400-point k-mesh for the sum of the electric susceptibility): 1.8 min on 4 vCPUs (AMD EPYC).", "Together these used 28 vCPU-minutes."]}}